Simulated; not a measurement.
{"formula": "V3WCr4", "space_group": "P4/mmm", "property": "magnetic ground state among collinear orders", "method": {"name": "r²SCAN", "program": "dft", "known_error": "On metals of V to Ni other than oxides and halides in our tests, it told rightly whether a magnet has a net moment or is an antiferromagnet in 82 of 96, made strong magnets' net moments 14% too large on average, and gave moments to 13 of 22 that have no magnetic order. Its competing phases and elements may have used any of our builds. Put on one zero, their energies agreed within 0.13 meV per atom in nine of ten, but about one magnetic run in fifty ended in another state."}, "notes": ["The moments are spins alone, and a site's is that within a sphere whose radius is about 0.4 of its atom's shortest bond.", "A label such as V1 counts that element's sites, in the structure's order.", "The values with spin–orbit coupling rest on a further run, with no atom moved and the spins started along c. All the others leave it out.", "r²SCAN puts the magnetic metals Cr, Fe and Co too low in energy beside many of their compounds, so one that has been made can seem unstable, most of all where that element is among its competing phases.", "Plain r²SCAN's moments in the antiferromagnetic metals that we tested were about right where the measured ones are large, but 1 to 2 μB too high where those are about 2 μB or less. Plain r²SCAN also gives moments, small or large, to many metals that have no magnetic order."], "caution": "Some of these results are doubtful; see the notes after them.", "values": {"magnetic_order": "antiferromagnetic", "kind_of_order_is_decided_in_this_method": true, "net_moment_μB_per_formula_unit": 0.0, "site_moments_μB": {"V1": [1.01, -1.01], "V2": [0.9, -0.9], "Cr1": [1.65, -1.65], "Cr2": [0.76, -0.76]}, "with_spin_orbit": {"sizes_of_spin_moments_μB": {"V": {"from": 0.9, "to": 1.01}, "Cr": {"from": 0.75, "to": 1.65}}}, "without_it_on_the_same_k_points": {"sizes_of_spin_moments_μB": {"V": {"from": 0.9, "to": 1.02}, "Cr": {"from": 0.75, "to": 1.65}}}, "list_of_orders": [{"order": "the ground state's order (spins opposed in all of the Cr1–V2 pairs at 2.55 Å, all of the Cr1–V1 pairs at 2.56 Å, none of the Cr1–Cr1 pairs at 2.96 Å and all of the Cr2–Cr2 pairs at 3.03 Å)", "energy_meV_per_magnetic_atom": -4.7}, {"order": "Cr opposed to V (spins opposed in all of the Cr1–V2 pairs at 2.55 Å, all of the Cr1–V1 pairs at 2.56 Å, none of the Cr1–Cr1 pairs at 2.96 Å and none of the Cr2–Cr2 pairs at 3.03 Å)", "energy_meV_per_magnetic_atom": 0}, {"order": "spins opposed in all of the Cr1–V2 pairs at 2.55 Å, none of the Cr1–Cr1 pairs at 2.96 Å and all of the Cr2–Cr2 pairs at 3.03 Å (0.9 μB on only 2/3 of the V)", "energy_meV_per_magnetic_atom": 9.5}]}, "structure": {"cell": {"a": 2.956, "c": 11.799}, "sites": [["V", "1a", 0, 0, 0], ["V", "2g", 0, 0, 0.2484], ["W", "1b", 0, 0, 0.5], ["Cr", "2h", 0.5, 0.5, 0.1243], ["Cr", "2h", 0.5, 0.5, 0.3709]], "relaxed_in": "r²SCAN", "starting_structure": "a calculated one from the Alexandria database"}, "ground_state": {"method": "r²SCAN", "program": "dft", "energy_above_hull_meV_per_atom": 70}, "notes_on_the_results": {"notes": ["By their coarse meshes of k-points, the list's energies can be several meV off.", "Spins are opposed in all of the Cr2–V2 pairs at 2.54 Å and in all of the Cr1–V2 pairs at 2.55 Å. The spins form alternating (001) layers, 1.4 to 3.0 Å apart.", "This is the lowest state found from 63 collinear starts. The list's distances and energies, per V or Cr atom, are from rougher runs with fewer k-points, on the structure relaxed from parallel spins. With the two compared states relaxed and with the full k-points, this state lies 4.2 meV per V or Cr atom below the state that parallel spins led to. Some spins of a parallel start turned over by themselves, so there is no relaxed parallel state to compare with. The list leaves out further states, from +24 up."]}}